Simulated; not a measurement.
{"formula": "Tl2Cd2(SO4)3", "space_group": "P2_13", "property": "relaxed structure and ground state", "method": {"name": "rVV10", "program": "VASP 6.6.1", "in_general": "The crystal is relaxed with density functional theory in VASP, a plane-wave PAW code, using rVV10, a nonlocal van der Waals functional, with spin. DFT starts from a learned potential's guess (PET-MAD or PET-OMat) where that lies near the starting structure, and from the starting structure too where the guess goes far. A few collinear magnetic orders are tried wherever a moment survives, and the relaxation keeps the starting symmetry unless such an order lowers it. All this is at 0 K, for perfectly ordered crystals, without zero-point energy, spin–orbit coupling or a Hubbard U. VASP gives the energies, forces and stresses, and our own optimiser moves the atoms and the cell, with the stress corrected for the finite cutoff.", "caveats": ["Spin–orbit coupling, which is left out, may narrow this gap. In our tests on 202 insulators with thallium, pooled over methods from PBE and r²SCAN to hybrids and G₀W₀, it took 0.15 eV off the gap in the median, and up to 1.0."]}, "values": {"volume_Å3_per_atom": 14.79, "density_g_per_cm3": 5.45, "formation_energy_eV_per_atom": -1.388, "band_gap_eV": 4.12, "least_direct_gap_eV": 4.14, "magnetic_order": "none"}, "structure": {"cell": {"a": 10.397}, "sites": [["Tl", "4a", 0.0601, 0.0601, 0.0601], ["Tl", "4a", 0.8196, 0.8196, 0.8196], ["Cd", "4a", 0.3372, 0.3372, 0.3372], ["Cd", "4a", 0.5819, 0.5819, 0.5819], ["S", "12b", 0.0142, 0.2302, 0.3784], ["O", "12b", 0.0265, 0.5962, 0.1611], ["O", "12b", -0.0028, 0.0521, 0.7675], ["O", "12b", 0.0284, 0.8238, 0.2219], ["O", "12b", 0.1, 0.8444, 0.7321]], "relaxed_in": "rVV10", "starting_structure": "a measured one from the Crystallography Open Database", "before_relaxation": {"space_group": "P2_13", "cell": {"a": 10.421}, "sites": [["Tl", "4a", 0.0518, 0.0518, 0.0518], ["Tl", "4a", 0.8175, 0.8175, 0.8175], ["Cd", "4a", 0.3322, 0.3322, 0.3322], ["Cd", "4a", 0.5896, 0.5896, 0.5896], ["S", "12b", 0.0141, 0.2222, 0.3758], ["O", "12b", 0.0001, 0.5958, 0.1732], ["O", "12b", 0.0121, 0.061, 0.741], ["O", "12b", 0.038, 0.8161, 0.218], ["O", "12b", 0.0981, 0.8553, 0.747]]}}, "measured": ["Measured at 295 K: a = 10.421 Å (Guelylah et al., Acta Crystallographica C, 1996; COD 2005699). The relaxed volume is 0.7% smaller. In the measured cell, the relaxed fractional coordinates put every atom within 0.33 Å of its measured place."], "notes_on_the_results": {"notes": ["Relaxed Tl₂Cd₂(SO₄)₃: space group P2_13, 76 atoms in the primitive cell, 14.79 Å³ per atom, 5.45 g/cm³", "Neighbours: Tl1 has 9 O (3 at 3.00, 3 at 3.06 and 3 at 3.11 Å) [3 more O at 3.67 Å]. Tl2 has 15 O at 3.06 to 3.49 Å. Cd1 has 6 O (3 at 2.28 and 3 at 2.30 Å) [CdO₆ octahedron, angles 79 to 103°]. Cd2 has 6 O (3 at 2.32 and 3 at 2.33 Å) [CdO₆ octahedron, angles 85 to 95°]. S has 4 O (2 at 1.49, 1 at 1.51 and 1 at 1.52 Å). O1 has 1 S at 1.51 Å, 1 Cd at 2.32 Å (S–O–Cd 120°) and 2 Tl at 3.06 and 3.18 Å. O2 has 1 S at 1.52 Å, 1 Cd at 2.30 Å (S–O–Cd 136°) and 3 Tl (1 at 3.09, 1 at 3.11 and 1 at 3.49 Å). O3 has 1 S at 1.49 Å, 1 Cd at 2.33 Å (S–O–Cd 163°) and 2 Tl at 3.00 and 3.40 Å. O4 has 1 S at 1.49 Å, 1 Cd at 2.28 Å (S–O–Cd 141°) and 1 Tl at 3.06 Å. The shortest Tl–S distance is 3.56 Å and Tl–Cd 3.93 Å.", "Formation energy: −1.388 eV per atom, from hcp Tl (space group P6_3/mmc), hcp Cd (space group P6_3/mmc), orthorhombic S₈ (space group Fddd) and O₂ molecules.", "Magnetism: no moments survive from a start with parallel spins.", "Band gap (rVV10): 4.12 eV, indirect, from X to a point near k = (0.45, 0.45, 0.45). The least direct gap is 4.14 eV, at a point near k = (0.17, 0.17, 0.17). Spin–orbit coupling, which is left out, may narrow this gap. In our tests on 202 insulators with thallium, pooled over methods from PBE and r²SCAN to hybrids and G₀W₀, it took 0.15 eV off the gap in the median, and up to 1.0. Here k is in the reciprocal axes of the conventional cell."]}, "run_times": {"this_calculation": ["The learned potential PET-MAD, first guess at the structure, which DFT may not use (76 atoms): 19 s on 4 vCPUs (AMD EPYC).", "VASP, rVV10 single point (76 atoms, 4 k-points, spin-polarised, light settings): 6.7 min on 32 vCPUs (Intel Xeon).", "The learned potential PET-OMat, finite-difference Hessian to precondition DFT's relaxation, 2 runs (76 atoms): 15 to 18 s each on 4 vCPUs (AMD EPYC).", "VASP, rVV10 relaxation, 2 runs (76 atoms): 32 min (3×3×3 k-mesh, 5 steps) and 1.7 h (4 k-points, 19 steps) on 32 vCPUs (AMD EPYC).", "VASP, rVV10 single point with band energies (76 atoms, 3×3×3 k-mesh, bands at 54 k-points): 50 min on 32 vCPUs (AMD EPYC).", "Together these used 103 vCPU-hours."]}}